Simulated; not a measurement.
{"formula": "Sn2TaNbS4", "space_group": "P-6m2", "property": "Bader charges", "method": {"name": "r²SCAN, with Bader's analysis of the density", "program": "our DFT code", "known_error": "In our tests on over 100 crystals, our DFT code's and VASP's mean charges of an element differed by 0.01 e in the median, and by about 0.3 e at most, in perchlorates, where our DFT code's match a calculation with all the electrons."}, "notes": ["A Bader charge is not an oxidation state: in a salt it's usually smaller, and in an alloy it also counts how the atoms share the space.", "Our own script averages the atoms' charges, and gives any maximum of the density on a bond between two like atoms of a non-metal or metalloid to those atoms.", "Electrons between the atoms, as in an electride, count as an atom's unless the density has a maximum there.", "The values leave out spin–orbit coupling."], "values": {"mean_charges_e": {"Sn": 0.42, "Ta": 1.7, "Nb": 1.56, "S": -1.03}, "mean_basin_volumes_Å3": {"Sn": 27.4, "Ta": 13.1, "Nb": 13.1, "S": 21.9}}, "structure": {"cell": {"a": 3.337, "c": 17.469}, "sites": [["Sn", "2g", 0, 0, 0.2515], ["Ta", "1c", "1/3", "2/3", 0], ["Nb", "1f", "2/3", "1/3", 0.5], ["S", "2g", 0, 0, 0.0885], ["S", "2g", 0, 0, 0.4111]], "relaxed_in": "r²SCAN", "starting_structure": "a calculated one from the Open Quantum Materials Database"}, "ground_state": {"method": "r²SCAN", "program": "our DFT code", "energy_above_hull_meV_per_atom": 1, "magnetic_order": "none"}, "run_times": {"this_property": ["Our DFT code, r²SCAN single point with Bader charges (8 atoms, 675 k-points): 23 s on 4 vCPUs (AMD EPYC)."]}}